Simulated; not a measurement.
{"formula": "CuSb", "space_group": "P6_3/mmc", "property": "electric field gradients and quadrupole couplings", "method": {"name": "r²SCAN", "program": "dft", "known_error": "In our tests on 74 crystals, 83 quadrupole couplings of various elements lay typically 10% from the measured ones, and within 25% four times in five, though small ones can be far off."}, "notes": ["The gradients are for atoms at rest. Vzz is the tensor's principal value of largest size. A coupling is the size of eQVzz/h, for the isotope's tabulated quadrupole moment Q (Stone, IAEA, INDC(NDS)-0833, 2021).", "Spin–orbit coupling is left out, which can move the gradients at and beside Sb. In our tests it moved some heavy elements' by next to nothing, and Bi's in Bi₂Se₃ by over half."], "caution": "Some of these results are doubtful; see the notes after them.", "structure": {"cell": {"a": 4.18, "c": 5.093}, "sites": [["Cu", "2a", 0, 0, 0], ["Sb", "2c", "1/3", "2/3", 0.25]], "relaxed_in": "r²SCAN", "starting_structure": "a calculated one from the Alexandria database"}, "values": {"sites": {"Cu": {"Vzz_1e21_V_per_m2": -1.76, "asymmetry": 0.0, "Vzz_axis": "along c (towards a neighbouring Cu)", "isotope": "63Cu", "quadrupole_coupling_size_MHz": 9.35, "highest_NQR_line_MHz": 4.67}, "Sb": {"Vzz_1e21_V_per_m2": 7.66, "asymmetry": 0.0, "isotope": "121Sb", "quadrupole_coupling_size_MHz": 101, "highest_NQR_line_MHz": 30.2}}}, "ground_state": {"method": "r²SCAN", "program": "dft", "energy_above_hull_meV_per_atom": 40, "magnetic_order": "none"}, "notes_on_the_results": {"notes": ["By Löwdin's projections, Cu's d orbitals hold 9.72 electrons, and dxy + dx²−y² − (dxz + dyz)/2 − dz² is −0.02, with z along the axis of Vzz. These counts move charge from anions to cations, so they compare only between sites with like neighbours, and to about 0.03 electron. A positive imbalance makes Vzz more positive, but uneven p orbitals, which aren't counted, often outweigh it.", "At Sb, a coarser mesh of k-points may change the gradient by up to a quarter, or by 0.04 × 10²¹ V/m² where it is small."]}, "run_times": {"this_property": ["r²SCAN single point with electric field gradients (4 atoms, 16,038 k-points): 11 s on 16 vCPUs (AMD EPYC).", "r²SCAN single point with electric field gradients (4 atoms, 6,400 k-points): 19 s on 4 vCPUs (AMD EPYC).", "r²SCAN single point (4 atoms, 3,328 k-points): 17 s on 4 vCPUs (AMD EPYC).", "Together these used 5.3 vCPU-minutes."]}}